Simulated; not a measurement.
{"formula": "HgCd2O2Cl2", "space_group": "C2/m", "property": "band gap", "method": {"name": "HSE06, without phonons or spin–orbit coupling, but for the values that name the coupling", "program": "dft", "known_error": "In our tests on 31 oxides and halides of Zn, Cd, Ga, In, Ge, Sn or Sb, HSE06's gap was nearly always narrower than the measured one, by 0.55 eV on average."}, "notes": ["The change that spin–orbit coupling makes to the gap is from HSE06 made self-consistent with it.", "Coordinates of k are in the reciprocal axes of the conventional cell."], "structure": {"cell": {"a": 12.796, "b": 3.659, "c": 6.335, "beta": 111.12}, "sites": [["Hg", "2a", 0, 0, 0], ["Cd", "4i", 0.2417, 0, 0.7693], ["O", "4i", 0.1625, 0, 0.036], ["Cl", "4i", 0.3772, 0, 0.5284]], "relaxed_in": "r²SCAN", "starting_structure": "a calculated one from the Alexandria database"}, "values": {"band_gap_eV": 2.82, "gap_type": "indirect", "valence_top_at": "zone-boundary point k = (1, 0, −0.5)", "conduction_bottom_at": "Γ", "least_direct_gap_eV": 2.97, "least_direct_gap_at": "Γ", "band_gap_with_spin_orbit_eV": 2.84, "least_direct_gap_with_spin_orbit_eV": 2.98}, "ground_state": {"method": "r²SCAN", "program": "dft", "energy_above_hull_meV_per_atom": 0, "band_gap_eV": 1.84, "band_gap_with_spin_orbit_eV": 1.86, "magnetic_order": "none"}, "run_times": {"this_property": ["HSE06 single point with band energies, 2 runs (7 atoms): 7 s (36 k-points, bands at 1 k-point) and 16 s (80 k-points, bands at 4 k-points) on 16 vCPUs.", "HSE06+SOC single point with band energies (7 atoms, 36 k-points, bands at 1 k-point): 35 s on 16 vCPUs (AMD EPYC).", "Together these used 15 vCPU-minutes."]}}